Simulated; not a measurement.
{"material": "amorphous SiO₂/largely crystalline HfO₂ with an oxide layer of Al, at 3.6×10¹⁴ cations/cm²", "family": "thinner and thicker dipole layers between amorphous silica and largely crystalline hafnia", "design": {"dopant": "Al", "codopant": null, "share": 50, "cations": 4}, "added_cations_1e14_per_cm2": {"Al": 3.63}, "method": "Learned potentials made this structure. NEP89 quenched the two films, and PET-MAD relaxed them, and then, with every mass set to 25 u, melted the middle of the stack at 5000 K, held it at 3200 K for 4.5 ps, cooled it to 1400 K in 9 ps and then to 100 K, and relaxed it. r²SCAN at 500 eV (PAW, Γ point, dipole correction) then relaxed it for up to 12 steps, towards 0.12 eV/Å. Atoms tagged 0 stayed where the potentials put them, and those tagged 2 moved as one body. The undoped stacks' and crystalline oxides' values were calculated beforehand in the DFT code, with the same PAW files. A threshold shift is the vacuum step of a blank, which is the same stack with a layer of HfO₂, less this stack's. The blank's layer has as many cations as this one. What HSE06 adds to the blank is taken from a blank with eight. No cell was tested for whether bonds still join the silica to the hafnia.", "check_against_measurements": "At this dose the method failed its check. With La, Al and Y, mean shifts from the blank were 0.165 V off, where predicting no shift gives 0.166, though the three came out in the measured order. From the stack with no layer, which wasn't the check's zero, they were 0.05 V off. The measured values were interpolated or scaled from other doses, and the other elements and quantities are unchecked at this one. Measured with Al alone, in other stacks: +40 mV for each 10¹⁴/cm² (Suarez-Segovia et al., IEEE Electron Device Letters), and +0.12 V for 0.56 nm of its oxide (Zheng et al., IEEE Transactions on Electron Devices, 2022).", "limits": "There is no silicon channel, gate metal or fixed charge, and the layer was put at the interface by hand. The potentials have no explicit long-range electrostatics. PET-MAD's energies favour large dipoles more than r²SCAN's do, so it probably exaggerates differences between layers. The slab's free faces can set its gap. The melt's height is fixed by an assumed volume for each oxide, which the added thickness mostly repeats.", "note": "This is one small glass. Its step scatters from glass to glass by 0.6 to 1.2 V, depending on the layer, so only the mean of many is a prediction. A state's shares are as the DFT code divides it among the atoms, and another division would give other shares.", "zero_of_the_shifts": "The blank only adds HfO₂ to HfO₂, which should shift nothing, yet its vacuum step lies 0.21 ± 0.05 V from that of the stack with no layer, for an unknown cause. So the zero of these shifts is unsure by about that much, and those from the blank were mostly more negative than the measured ones.", "threshold_shift_of_all_cells_V": {"mean": 0.254, "standard_error": 0.081, "cells": 128, "mean_from_the_stack_with_no_layer": 0.468}, "r2SCAN": {"vacuum_step_hafnia_less_silica_eV": -1.544, "slab_gap_eV": 3.993, "highest_filled_state_shares": {"Si": 0.0, "O": 0.95, "Hf": 0.04, "Al": 0.01}, "lowest_empty_state_shares": {"Si": 0.0, "O": 0.41, "Hf": 0.59, "Al": 0.0}, "threshold_shift_V": -0.148, "largest_force_left_eV_per_angstrom": 0.108, "dopants": {"Al": {"effective_coordination_number": 4.28, "oxygen_bond_angstrom": 1.832, "share_of_its_oxygens_on_Si": 0.57, "share_of_its_oxygens_on_Hf": 0.64}}, "Si_O_Si_bridges": 38, "oxygens_on_one_Si": 20, "O_O_bonds": 0}, "structure_from_the_learned_potentials": {"cell_angstrom": [10.5, 10.5, 28.0], "elements": "Si Si O O O Si O Si Si O O Si O O Si O O O O O O Si O O Si Si Si Si O O O Si O O O O Si O Si O O O O O Si O O O Si O O Si O Si O O Si O O O Si O Si O O O O O Si O Si O Hf O Hf O O O O O O O O O Hf Hf Hf Hf O O O O O O O Hf Hf Hf O O O O O Hf Hf O O O O Hf O Hf O O O Hf O Hf Hf O Hf O O Hf O O O O Hf Hf Hf O Hf O O O O O Hf O Hf O O O O Al O O O Al Al O O Al", "tags": "1101001110111000010010110100001001100010000000110111110001011111001110111111111111212121212221121122212222212222121221221212122121211121211112221111111111", "positions_angstrom": [[9.824, 4.794, 12.564], [5.741, 7.528, 9.742], [6.332, 1.3, 5.397], [3.725, 4.891, 17.626], [5.314, 8.679, 8.604], [4.929, 1.329, 6.251], [2.89, 0.635, 12.241], [7.773, 3.981, 10.748], [1.592, 1.11, 13.105], [9.841, 3.925, 7.124], [7.851, 2.455, 11.441], [9.249, 0.364, 12.612], [0.559, 4.054, 11.73], [1.359, 10.039, 5.644], [8.41, 9.022, 7.591], [3.289, 8.158, 5.824], [5.456, 6.79, 6.62], [8.763, 5.074, 11.369], [3.045, 9.826, 7.837], [9.927, 9.384, 7.162], [4.45, 6.625, 10.212], [8.284, 3.799, 7.586], [2.652, 2.605, 10.642], [8.721, 1.1, 14.0], [10.483, 0.13, 6.289], [0.566, 8.85, 16.07], [7.74, 1.018, 6.171], [6.879, 6.454, 7.315], [4.402, 2.863, 6.331], [0.426, 1.409, 7.159], [9.822, 2.451, 16.08], [3.821, 6.833, 6.603], [3.861, 0.31, 5.56], [4.308, 7.362, 13.963], [9.133, 3.926, 13.728], [8.003, 7.577, 6.986], [0.567, 2.962, 7.55], [3.082, 6.84, 8.081], [1.427, 3.686, 10.387], [7.867, 2.301, 7.158], [8.279, 9.181, 9.183], [9.19, 0.723, 5.418], [6.716, 6.516, 8.934], [3.444, 5.372, 5.977], [4.472, 10.071, 8.61], [1.948, 3.514, 6.976], [6.397, 2.286, 13.725], [4.016, 0.163, 10.032], [2.856, 9.693, 6.206], [9.36, 7.955, 19.071], [6.271, 4.173, 11.445], [3.401, 5.778, 9.268], [6.618, 8.23, 10.918], [6.344, 2.653, 12.142], [8.104, 3.951, 9.178], [0.556, 2.949, 9.168], [3.469, 4.04, 6.926], [0.232, 0.895, 12.195], [7.447, 10.14, 6.953], [9.549, 9.409, 13.375], [5.361, 6.597, 14.94], [9.709, 8.222, 15.419], [2.427, 3.973, 17.927], [10.033, 6.274, 13.322], [3.98, 4.497, 8.431], [5.157, 0.792, 7.784], [2.116, 5.144, 10.029], [8.196, 10.363, 11.487], [3.657, 1.384, 11.022], [7.414, 4.981, 6.89], [8.14, 8.881, 10.748], [9.362, 7.974, 11.215], [7.662, 6.629, 18.532], [8.285, 4.525, 16.152], [7.688, 1.606, 18.356], [1.562, 3.47, 16.646], [9.104, 0.218, 18.395], [5.234, 5.013, 15.313], [7.049, 2.272, 16.203], [7.729, 7.41, 16.765], [4.94, 7.376, 16.428], [9.269, 2.859, 18.832], [2.407, 9.541, 22.594], [5.893, 7.955, 18.9], [2.405, 2.857, 21.069], [1.155, 1.654, 15.801], [5.904, 8.106, 21.074], [8.68, 6.396, 15.322], [4.155, 6.702, 20.588], [5.933, 2.706, 18.849], [9.407, 9.537, 22.599], [7.655, 9.224, 20.782], [2.404, 1.481, 22.541], [6.062, 5.406, 18.222], [2.765, 2.787, 18.967], [4.157, 0.191, 22.166], [2.938, 8.819, 13.921], [10.033, 4.136, 17.367], [2.406, 6.731, 22.544], [0.656, 9.224, 20.779], [0.658, 6.703, 20.588], [3.963, 9.874, 17.657], [0.655, 3.974, 20.776], [5.905, 2.858, 21.069], [7.656, 0.19, 22.167], [2.403, 4.289, 22.595], [7.654, 6.704, 20.588], [1.926, 8.255, 15.487], [4.154, 1.453, 20.585], [7.656, 5.441, 22.168], [0.658, 1.452, 20.583], [9.406, 2.856, 21.068], [7.366, 10.142, 15.68], [5.907, 4.285, 22.598], [6.186, 0.271, 18.135], [4.155, 5.441, 22.17], [7.657, 1.452, 20.584], [5.669, 9.312, 16.791], [0.656, 5.44, 22.167], [9.406, 6.728, 22.542], [0.416, 10.47, 18.798], [4.156, 3.975, 20.781], [2.486, 7.456, 18.911], [9.406, 8.107, 21.073], [10.437, 6.058, 16.573], [4.159, 9.227, 20.778], [9.406, 1.476, 22.537], [9.25, 5.455, 18.717], [2.407, 8.107, 21.072], [4.246, 1.205, 18.351], [0.656, 0.191, 22.165], [1.898, 0.121, 14.387], [4.314, 6.754, 18.39], [10.46, 10.396, 15.901], [5.905, 9.535, 22.603], [4.974, 10.313, 15.119], [9.406, 4.287, 22.596], [1.665, 0.908, 17.66], [5.589, 3.891, 16.902], [4.305, 2.356, 16.749], [0.464, 6.812, 18.465], [5.907, 1.475, 22.536], [7.656, 3.975, 20.779], [5.903, 6.726, 22.544], [6.899, 6.775, 14.434], [10.368, 7.921, 12.622], [1.497, 2.469, 13.946], [0.726, 8.766, 17.674], [1.583, 8.266, 12.689], [8.456, 2.913, 15.009], [6.304, 0.997, 14.998], [5.089, 1.881, 11.521], [1.26, 4.908, 18.532], [8.959, 9.924, 15.023]]}, "structure_after_r2SCAN": {"cell_angstrom": [10.5, 10.5, 28.0], "elements": "Si Si O O O Si O Si Si O O Si O O Si O O O O O O Si O O Si Si Si Si O O O Si O O O O Si O Si O O O O O Si O O O Si O O Si O Si O O Si O O O Si O Si O O O O O Si O Si O Hf O Hf O O O O O O O O O Hf Hf Hf Hf O O O O O O O Hf Hf Hf O O O O O Hf Hf O O O O Hf O Hf O O O Hf O Hf Hf O Hf O O Hf O O O O Hf Hf Hf O Hf O O O O O Hf O Hf O O O O Al O O O Al Al O O Al", "tags": "1101001110111000010010110100001001100010000000110111110001011111001110111111111111212121212221121122212222212222121221221212122121211121211112221111111111", "positions_angstrom": [[9.979, 4.506, 12.592], [5.73, 7.517, 9.731], [6.332, 1.3, 5.397], [3.854, 4.365, 17.626], [5.314, 8.679, 8.604], [4.929, 1.329, 6.251], [3.016, 0.618, 12.216], [7.872, 3.826, 10.761], [1.703, 0.8, 13.102], [9.841, 3.925, 7.124], [7.928, 2.257, 11.33], [9.409, 0.046, 12.629], [0.745, 3.807, 11.798], [1.359, 10.039, 5.644], [8.41, 9.022, 7.591], [3.289, 8.158, 5.824], [5.456, 6.79, 6.62], [8.974, 4.805, 11.368], [3.045, 9.826, 7.837], [9.927, 9.384, 7.162], [4.444, 6.61, 10.212], [8.284, 3.799, 7.586], [2.768, 2.558, 10.507], [8.905, 0.769, 14.013], [10.483, 0.13, 6.289], [0.64, 8.321, 16.012], [7.74, 1.018, 6.171], [6.879, 6.454, 7.315], [4.402, 2.863, 6.331], [0.426, 1.409, 7.159], [9.932, 1.974, 16.073], [3.821, 6.833, 6.603], [3.861, 0.31, 5.56], [4.384, 6.865, 13.94], [9.256, 3.685, 13.791], [8.003, 7.577, 6.986], [0.567, 2.962, 7.55], [3.082, 6.84, 8.081], [1.51, 3.603, 10.363], [7.867, 2.301, 7.158], [8.279, 9.181, 9.183], [9.19, 0.723, 5.418], [6.716, 6.516, 8.934], [3.444, 5.372, 5.977], [4.472, 10.071, 8.61], [1.948, 3.514, 6.976], [6.583, 1.914, 13.684], [4.07, 0.111, 10.047], [2.856, 9.693, 6.206], [9.502, 7.44, 19.037], [6.462, 4.059, 11.622], [3.391, 5.772, 9.268], [6.628, 8.166, 10.92], [6.485, 2.468, 12.152], [8.104, 3.951, 9.178], [0.556, 2.949, 9.168], [3.469, 4.04, 6.926], [0.372, 0.559, 12.159], [7.447, 10.14, 6.953], [9.698, 9.07, 13.339], [5.446, 6.084, 14.9], [9.761, 7.76, 15.361], [2.557, 3.449, 17.926], [10.147, 5.999, 13.302], [3.98, 4.497, 8.431], [5.157, 0.792, 7.784], [2.116, 5.107, 10.032], [8.29, 10.155, 11.546], [3.745, 1.363, 10.998], [7.414, 4.981, 6.89], [8.177, 8.733, 10.721], [9.377, 7.758, 11.137], [7.791, 6.131, 18.486], [8.362, 4.037, 16.17], [7.827, 1.067, 18.334], [1.695, 2.938, 16.656], [9.251, -0.317, 18.327], [5.322, 4.502, 15.288], [7.169, 1.792, 16.167], [7.828, 6.915, 16.717], [5.056, 6.863, 16.391], [9.402, 2.32, 18.809], [2.543, 8.958, 22.565], [6.03, 7.407, 18.887], [2.541, 2.274, 21.039], [1.268, 1.15, 15.821], [6.04, 7.522, 21.045], [8.783, 5.887, 15.256], [4.291, 6.119, 20.559], [6.069, 2.151, 18.826], [9.542, 8.954, 22.57], [7.791, 8.641, 20.752], [2.54, 0.897, 22.512], [6.198, 4.887, 18.191], [2.898, 2.246, 18.943], [4.293, -0.392, 22.137], [3.032, 8.354, 13.863], [10.144, 3.629, 17.363], [2.542, 6.148, 22.514], [0.791, 8.641, 20.749], [0.794, 6.12, 20.558], [4.12, 9.351, 17.561], [0.791, 3.391, 20.746], [6.041, 2.274, 21.039], [7.792, -0.393, 22.138], [2.539, 3.706, 22.566], [7.79, 6.121, 20.559], [1.996, 7.77, 15.38], [4.29, 0.87, 20.555], [7.792, 4.857, 22.138], [0.794, 0.869, 20.554], [9.542, 2.273, 21.039], [7.486, 9.7, 15.566], [6.043, 3.702, 22.568], [6.343, -0.268, 18.049], [4.291, 4.858, 22.14], [7.793, 0.869, 20.555], [5.817, 8.811, 16.675], [0.792, 4.857, 22.137], [9.542, 6.144, 22.512], [0.544, 9.886, 18.781], [4.292, 3.392, 20.751], [2.617, 6.933, 18.886], [9.542, 7.523, 21.043], [10.538, 5.562, 16.54], [4.295, 8.644, 20.748], [9.542, 0.893, 22.508], [9.375, 4.94, 18.702], [2.543, 7.524, 21.042], [4.392, 0.672, 18.305], [0.792, -0.392, 22.135], [2.06, -0.29, 14.29], [4.45, 6.231, 18.352], [10.607, 9.894, 15.859], [6.041, 8.952, 22.573], [5.104, 9.857, 15.031], [9.542, 3.704, 22.566], [1.792, 0.342, 17.673], [5.737, 3.386, 16.871], [4.452, 1.83, 16.718], [0.601, 6.285, 18.43], [6.043, 0.892, 22.506], [7.792, 3.392, 20.749], [6.039, 6.143, 22.514], [6.986, 6.264, 14.395], [10.444, 7.607, 12.513], [1.493, 2.082, 14.027], [0.842, 8.214, 17.604], [1.677, 7.912, 12.581], [8.59, 2.479, 14.98], [6.412, 0.577, 14.939], [5.176, 1.85, 11.485], [1.384, 4.384, 18.518], [9.09, 9.487, 14.989]]}, "run_times": ["melt and quench of 2 cells with the learned potential PET-MAD, 64 runs (154 atoms): 1,910 to 7,190 s each on 4 vCPUs (AMD EPYC, Intel Xeon).", "r²SCAN relaxation, 128 runs (154 atoms): 103 to 840 s each on 16 vCPUs (AMD EPYC, Intel Xeon).", "HSE06 single point, 4 runs (154 atoms): 361 to 595 s each on 16 vCPUs (AMD EPYC)."]}